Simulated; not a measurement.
{"formula": "NbW4Ir5", "space_group": "P4/mmm", "property": "optical response and colour of a metal", "method": {"name": "r²SCAN", "program": "dft", "known_error": "In our tests on 21 metals, its reflectance near 633 nm missed the measured one by 4 percentage points in the median, but by 19 to 28 in copper, TiN and AuAl₂, and in an earlier test by 38 in VN."}, "notes": ["The spectrum is that of independent particles, without local fields or spin–orbit coupling. The free electrons' damping isn't calculated, but taken as 0.1 eV. The transitions between bands are smeared by 0.1 eV, and their lifetimes, which would smooth peaks and dips, are left out.", "A reflectance is a flat surface's at normal incidence, and the colour is that of its mirror reflection in daylight. They and ε are means over polarisations. The film is free-standing and has that mean ε, and the sunlight is AM1.5G. The sphere is far smaller than the wavelength, and a value for a range is a mean over photon energy.", "The lowest plasmon is taken as the first energy at which ε₁ rises through zero with an ε₂ under 2, or under 5 if that zero is sharp. The strongest peak of energy loss can lie far higher. Over 8 eV ε₁ often grazes zero, so the plasmon can be many eV wide, and another zero could have counted. Its energy hasn't been tested against measurement."], "structure": {"cell": {"a": 2.776, "c": 19.559}, "sites": [["Nb", "1a", 0, 0, 0], ["W", "2g", 0, 0, 0.2009], ["W", "2g", 0, 0, 0.4004], ["Ir", "1d", 0.5, 0.5, 0.5], ["Ir", "2h", 0.5, 0.5, 0.1049], ["Ir", "2h", 0.5, 0.5, 0.3019]], "relaxed_in": "r²SCAN", "starting_structure": "a calculated one from the Alexandria database"}, "values": {"unscreened_plasma_energy_of_free_electrons_eV": 7.03, "least_unscreened_plasma_energy_over_polarisations_eV": 5.66, "polarisation_of_plasmon_and_onset": "across c", "lowest_plasmon_eV": 14.36, "interband_onset_eV": null, "reflectance_percent": {"450 nm": 58, "550 nm": 57, "633 nm": 57, "650 nm": 56}, "permittivity_at_633_nm": {"ε1": 7.6, "ε2": 30}, "interband_ε2": {"0.5 eV": 27, "0.75 eV": 19, "1 eV": 18, "1.25 eV": 21, "1.5 eV": 24, "2 eV": 30, "3 eV": 24, "5 eV": 15}, "colour_CIELAB": {"L*": 80, "a*": 0, "b*": -1, "C*": 1}, "sunlight_absorbed_by_an_opaque_piece_percent": 38, "daylight_through_a_10_nm_film_percent": 14, "width_of_hyperbolic_range_eV": 0.0, "absorption_of_a_small_sphere_in_water_um2_per_um3": {"400 to 700 nm": 8.7, "700 to 1350 nm": 5.0}, "mean_interband_ε2_from_800_to_2500_nm": 21}, "ground_state": {"method": "r²SCAN", "program": "dft", "energy_above_hull_meV_per_atom": 43, "magnetic_order": "none"}, "notes_on_the_results": {"notes": ["The free electrons' plasma energy is 7.03 eV (7.6 across c and 5.7 along c). The plasmon is given for light polarised across c, where the crystal conducts best. That polarisation's ε₁ first rises through zero at 1.38 eV, but with an ε₂ of 27 that is too damped to count as a plasmon. The lowest zero that is sharp, or has little loss, is the plasmon at 14.36 eV.", "Up to 8 eV, the mean ε₂ of the transitions between bands has a local peak of 31 at 2.4 eV. For light polarised across c, the ε₂ of the transitions between bands is already over 1 at 0.3 eV, the lowest energy that is looked at, so no onset is given. A clear window, in which it stays under 1 just above the plasmon, is looked for only where the plasmon lies under 5 eV.", "At 633 nm, depending on the polarisation, it reflects 60% across c and 51% along c, a contrast of 9 points.", "The absorption of a small sphere of it in water has no strong, clear peak between 0.5 and 5 eV, but rises to 37 μm² per μm³ by 5 eV. The sphere's plasmon needs ε₁ near −3.5 and a small ε₂.", "From 2.53 eV to 3.34 eV, ε₁ is negative for one polarisation and positive for another, and that is the widest of several such stretches. But to count as hyperbolic it has to be larger in size than ε₂ in both, and no such range is 0.05 eV wide. Within that stretch it comes nearest at 2.72 eV, where ε is −2.9 + 28i across c and 4.5 + 24i along c."]}, "run_times": {"this_property": ["r²SCAN single point with independent-particle optics (10 atoms, 484 k-points, 242-point k-mesh for the optics, 177 bands, k·p interpolation between the k-points): 2.2 min on 4 vCPUs (Intel Xeon)."]}}